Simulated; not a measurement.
{"material": "amorphous Hf₅₀Al₂₆Zr₁₅La₉ oxynitride with 31% N", "family": "amorphous high-κ oxides", "design": {"base": "Hf", "second": "La", "second_percent": 9, "third": "Zr", "third_percent": 15, "fourth": "Al", "fourth_percent": 26, "nitrogen": 31}, "nominal_atomic_percent": {"Al": 10.08, "Hf": 19.38, "La": 3.49, "N": 18.98, "O": 42.26, "Zr": 5.81}, "method": "One cell of this glass, which learned potentials quenched from the melt and DFT then relaxed. One cell's values scatter about the glass's. Springs kept the hot anions from pairing. So fast a quench leaves more disorder than a real glass has, and the composition may really crystallise or unmix. VASP then calculated the cells in r²SCAN+rVV10 at one k-point, without spin. A learned potential proposes how the ions follow a strain or a field, and directions in which it slides are pinned. That can leave one cell's modulus a fifth too high. The moduli are Voigt's averages, an upper bound. Neighbours are counted within 1.32 times the cation's usual distance to its three nearest anions, and their means are over the cations. The mean bond length averages each kind of bond's median. The formation energy is from the elements' crystals and molecules, with no correction. The electrons' responses are plain r²SCAN's. The spectrum is of independent electrons on a finer mesh, with the empty bands raised by HSE06's shift. Tauc's line is fitted where α is 30,000 to 200,000 per cm, and no gap is given where it ends well below the cells' lowest transitions. The index is at 633 nm, from ε∞ in a finite field, with that spectrum's dispersion.", "check_against_measurements": {"summary": "Against measurements on dense films and bulk glasses of oxides and oxynitrides, this method's mean error, and its root-mean-square error in a change, were: density 1% low and 5% (45 cases); Young's modulus 18% low and 21% (29 cases); index 1% high and 3% (34 cases); dielectric constant κ 3% low and 37% (76 cases); Tauc gap 13% low and 23% (31 cases, and 1 with no value). Over amorphous materials of all sorts, they were 1% high and 2% for 50 bond lengths, and 1% high and 13% for 53 coordination numbers. No formation energy or thermal conductivity was compared.", "properties": {"density": {"bar": "met", "least_change_taken_as_resolved": "12%"}, "Young's modulus": {"bar": "missed, with an error in a change of 21% (23% among films), against a bar of 11% and 64% for predicting no change", "least_change_taken_as_resolved": "26%"}, "refractive index": {"bar": "missed, with an error in a change of 4.1% among films, against a bar of 3.5% and 19% for predicting no change", "least_change_taken_as_resolved": "7%"}, "dielectric constant κ": {"bar": "missed, with an error in a change of 37% (45% among films), against a bar of 15% and 90% for predicting no change", "least_change_taken_as_resolved": "57%"}, "Tauc gap": {"bar": "missed, with an error in a change of 23%, against a bar of 9% and 39% for predicting no change", "least_change_taken_as_resolved": "26%"}, "mean bond length": {"bar": "missed, with an error in a change of 2.7% among films, against a bar of 2% and 22% for predicting no change", "least_change_taken_as_resolved": "4%"}, "mean coordination number": {"bar": "missed, with an error in a change of 13% (15% among films), against a bar of 10% and 69% for predicting no change", "least_change_taken_as_resolved": "17%"}}}, "atoms_in_the_cell": {"Al": 10, "Hf": 20, "La": 4, "N": 20, "O": 43, "Zr": 6}, "density_g_per_cm3": 7.13, "youngs_modulus_gpa": 134.286, "mean_coordination": 5.45, "mean_bond_length_angstrom": 2.115, "formation_energy_ev_per_atom": -2.895, "bulk_modulus_gpa": 108.752, "shear_modulus_gpa": 51.88, "failures": [], "structure_from_the_learned_potential": {"cubic_cell_side_angstrom": 11.133, "positions_angstrom": {"Al": [[7.356, 3.159, 10.094], [1.477, 2.832, 4.901], [4.733, 3.128, 7.625], [7.368, 2.263, 7.596], [7.54, 0.243, 10.992], [7.903, 10.461, 6.669], [0.734, 5.784, 5.371], [7.209, 2.408, 4.352], [8.41, 5.539, 1.064], [1.047, 4.018, 0.129]], "Hf": [[2.581, 6.307, 3.229], [4.345, 8.512, 10.054], [10.67, 10.363, 1.199], [5.114, 0.211, 1.902], [1.559, 10.155, 9.885], [10.32, 1.746, 9.644], [7.317, 8.341, 9.049], [5.595, 5.614, 8.976], [7.501, 10.596, 3.729], [8.76, 6.307, 6.725], [3.174, 5.931, 11.081], [10.554, 8.424, 8.388], [3.477, 4.576, 5.707], [1.983, 1.23, 2.048], [0.429, 7.453, 0.162], [9.855, 5.333, 9.657], [2.848, 9.257, 1.75], [1.746, 1.92, 7.611], [2.195, 5.561, 8.272], [9.234, 2.329, 1.64]], "La": [[10.001, 7.963, 3.852], [2.012, 8.892, 5.636], [5.941, 7.478, 4.727], [5.006, 4.021, 2.413]], "N": [[2.462, 8.058, 11.12], [4.234, 4.893, 7.531], [4.711, 9.46, 0.86], [9.372, 10.115, 2.849], [0.908, 7.138, 4.195], [11.072, 1.175, 2.238], [3.701, 1.869, 8.522], [10.564, 3.477, 10.621], [3.362, 10.995, 3.016], [2.301, 4.27, 9.923], [1.656, 10.753, 0.77], [10.873, 9.208, 10.378], [4.248, 5.694, 4.282], [6.099, 7.368, 10.41], [1.639, 3.755, 6.764], [5.907, 0.971, 3.846], [0.435, 6.501, 9.22], [7.97, 2.834, 5.989], [3.734, 6.69, 9.219], [6.232, 3.386, 8.636]], "O": [[6.697, 3.843, 3.551], [8.484, 1.599, 3.326], [7.882, 4.807, 10.569], [6.798, 0.592, 7.305], [7.067, 9.489, 5.473], [0.355, 8.557, 1.86], [6.792, 6.636, 7.639], [7.54, 2.178, 0.426], [0.323, 9.963, 4.717], [4.53, 2.769, 5.863], [7.455, 6.783, 1.813], [9.815, 6.368, 0.348], [8.436, 2.111, 9.03], [4.82, 4.476, 10.818], [2.053, 6.423, 6.439], [7.757, 9.507, 10.684], [6.094, 0.483, 9.969], [9.435, 0.567, 0.008], [2.76, 2.403, 3.694], [4.14, 10.74, 6.317], [3.467, 10.2, 9.297], [2.1, 2.77, 0.789], [8.009, 6.747, 4.978], [3.985, 6.084, 1.706], [8.73, 9.594, 7.97], [10.912, 2.405, 4.765], [10.199, 7.683, 6.504], [4.432, 1.837, 1.03], [6.369, 9.013, 3.071], [1.101, 9.397, 7.929], [8.959, 7.079, 8.831], [7.055, 10.868, 1.522], [1.068, 0.925, 9.423], [10.75, 1.983, 7.665], [1.95, 1.202, 5.8], [10.224, 5.193, 5.59], [5.633, 9.201, 8.386], [1.68, 4.603, 4.351], [1.37, 5.575, 1.029], [3.231, 8.212, 3.447], [8.838, 0.113, 5.411], [9.106, 4.206, 1.957], [9.262, 4.613, 7.884]], "Zr": [[5.011, 0.038, 8.297], [4.01, 0.898, 4.824], [3.704, 2.794, 10.436], [9.886, 3.298, 6.309], [10.399, 0.394, 4.162], [6.686, 8.531, 1.065]]}}, "structure_relaxed_by_dft": {"cubic_cell_side_angstrom": 11.124, "positions_angstrom": {"Al": [[7.348, 3.166, 10.068], [1.476, 2.852, 4.887], [4.733, 3.113, 7.626], [7.362, 2.229, 7.564], [7.553, 0.311, 10.948], [7.89, 10.402, 6.586], [0.704, 5.813, 5.383], [7.209, 2.485, 4.308], [8.319, 5.603, 1.114], [1.016, 4.022, 0.182]], "Hf": [[2.54, 6.26, 3.211], [4.344, 8.473, 10.039], [10.68, 10.404, 1.196], [5.105, 0.107, 1.939], [1.566, 10.195, 9.854], [10.319, 1.767, 9.64], [7.331, 8.318, 9.02], [5.62, 5.56, 8.993], [7.516, 10.662, 3.688], [8.772, 6.261, 6.751], [3.167, 5.872, 11.108], [10.57, 8.419, 8.378], [3.458, 4.594, 5.755], [2.036, 1.232, 2.044], [0.416, 7.461, 0.198], [9.823, 5.35, 9.713], [2.782, 9.23, 1.737], [1.745, 1.859, 7.563], [2.18, 5.552, 8.305], [9.262, 2.401, 1.607]], "La": [[9.988, 8.019, 3.927], [2.052, 8.89, 5.58], [6.078, 7.245, 4.225], [4.844, 3.786, 2.478]], "N": [[2.476, 7.982, 0.029], [4.213, 4.865, 7.583], [4.69, 9.442, 0.816], [9.372, 10.129, 2.828], [0.916, 7.155, 4.201], [11.086, 1.19, 2.242], [3.691, 1.851, 8.504], [10.503, 3.47, 10.704], [3.345, 10.942, 3.069], [2.248, 4.232, 9.939], [1.687, 10.778, 0.751], [10.884, 9.221, 10.368], [4.197, 5.688, 4.295], [6.132, 7.378, 10.429], [1.653, 3.702, 6.764], [5.896, 1.058, 3.803], [0.437, 6.497, 9.286], [7.957, 2.87, 5.969], [3.751, 6.626, 9.258], [6.257, 3.382, 8.59]], "O": [[6.633, 3.924, 3.517], [8.477, 1.646, 3.288], [7.812, 4.844, 10.575], [6.799, 0.552, 7.254], [7.165, 9.412, 5.325], [0.439, 8.617, 1.877], [6.837, 6.574, 7.705], [7.559, 2.201, 0.41], [0.293, 9.965, 4.761], [4.521, 2.767, 5.869], [7.395, 6.877, 1.935], [9.738, 6.428, 0.396], [8.437, 2.099, 9.006], [4.794, 4.367, 10.81], [2.031, 6.39, 6.464], [7.778, 9.567, 10.601], [6.099, 0.536, 9.931], [9.453, 0.599, 0.004], [2.805, 2.441, 3.699], [4.104, 10.739, 6.344], [3.477, 10.175, 9.31], [2.113, 2.87, 0.904], [8.095, 6.705, 4.982], [4.004, 5.911, 1.738], [8.731, 9.532, 7.884], [10.897, 2.441, 4.745], [10.273, 7.594, 6.522], [4.268, 1.675, 1.041], [6.225, 9.209, 2.974], [1.112, 9.428, 7.911], [8.988, 7.072, 8.837], [7.068, 10.904, 1.464], [1.1, 0.989, 9.456], [10.757, 1.94, 7.656], [1.917, 1.179, 5.72], [10.23, 5.149, 5.616], [5.639, 9.181, 8.4], [1.655, 4.622, 4.361], [1.337, 5.589, 1.071], [3.227, 8.148, 3.388], [8.823, 0.163, 5.386], [9.035, 4.261, 1.981], [9.323, 4.59, 7.931]], "Zr": [[5.009, 0.023, 8.29], [4.007, 0.897, 4.832], [3.644, 2.734, 10.429], [9.879, 3.268, 6.316], [10.408, 0.431, 4.164], [6.694, 8.635, 1.0]]}}, "run_times": ["melt and quench on the learned potential PET-MAD-S 1.6, 6 runs (98 to 103 atoms): 4,088 to 6,472 s each on 4 vCPUs (Intel Xeon).", "r²SCAN+rVV10 relaxation in VASP, 6 runs (98 to 103 atoms): 281 to 5,448 s each on 16 vCPUs (AMD EPYC, Intel Xeon).", "r²SCAN response to a field in VASP, 4 runs (98 to 103 atoms): 1,492 to 3,455 s each on 16 vCPUs (AMD EPYC, Intel Xeon).", "r²SCAN+rVV10 force constants in VASP, 4 runs (98 to 103 atoms): 685 to 1,208 s each on 16 vCPUs (AMD EPYC).", "r²SCAN+rVV10 elastic constants in VASP, 6 runs (98 to 103 atoms): 875 to 1,467 s each on 16 vCPUs (AMD EPYC, Intel Xeon).", "HSE06 levels in VASP, 4 runs (98 to 103 atoms): 162 to 385 s each on 16 vCPUs (AMD EPYC, Intel Xeon).", "r²SCAN optical spectrum in VASP, 4 runs (98 to 103 atoms): 571 to 781 s each on 16 vCPUs (AMD EPYC, Intel Xeon)."]}